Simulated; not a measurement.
{"formula": "Cs2Nb3O5Cl7", "space_group": "C2/c", "property": "Bader charges", "method": {"name": "r²SCAN+rVV10, with Bader's analysis of the density", "program": "our DFT code", "known_error": "In our tests on over 100 crystals, our DFT code's and VASP's mean charges of an element differed by 0.01 e in the median, and by about 0.3 e at most, in perchlorates, where our DFT code's match a calculation with all the electrons."}, "notes": ["Sites are numbered by element in the order of the structure's list, and are given only where an element's atoms differ by 0.05 e or more.", "A Bader charge is not an oxidation state: in a salt it's usually smaller, and in an alloy it also counts how the atoms share the space.", "Our own script averages the atoms' charges, and gives any maximum of the density on a bond between two like atoms of a non-metal or metalloid to those atoms.", "The remaining notes are on the crystal's structure and ground state.", "The gap in r²SCAN+rVV10 is typically 20 to 30% too narrow, by our tests."], "values": {"mean_charges_e": {"Cs": 0.88, "Nb": 2.74, "O": -1.1, "Cl": -0.65}, "charges_of_unlike_sites_e": {"Nb1": 2.78, "Nb2": 2.73, "O1": -1.13, "O2": -1.1, "O3": -1.07, "Cl1": -0.72, "Cl2": -0.65, "Cl3": -0.62, "Cl4": -0.63}, "mean_basin_volumes_Å3": {"Cs": 36.2, "Nb": 10.0, "O": 15.3, "Cl": 31.2}}, "structure": {"cell": {"a": 17.177, "b": 8.874, "c": 11.096, "beta": 109.7}, "sites": [["Cs", "8f", 0.1996, 0.0468, 0.3545], ["Nb", "4e", 0, 0.4657, 0.25], ["Nb", "8f", 0.0028, 0.2128, 0.976], ["O", "4a", 0, 0, 0], ["O", "8f", 0.0008, 0.3981, 0.8764], ["O", "8f", 0.0007, 0.2868, 0.1247], ["Cl", "4e", 0, 0.9051, 0.25], ["Cl", "8f", 0.1467, 0.2102, 0.616], ["Cl", "8f", 0.1481, 0.4414, 0.3257], ["Cl", "8f", 0.1515, 0.2178, 0.0419]], "relaxed_in": "r²SCAN+rVV10", "starting_structure": "a calculated one from the Materials Project"}, "ground_state": {"method": "r²SCAN+rVV10", "program": "our DFT code", "energy_above_hull_meV_per_atom": 0, "magnetic_order": "none"}, "run_times": {"this_property": ["Our DFT code, r²SCAN+rVV10 single point with Bader charges (34 atoms, 60 k-points): 40 s on 16 vCPUs (AMD EPYC)."]}}